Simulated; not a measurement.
{"formula": "Ba2Mg6CuZn", "space_group": "Fm-3m", "property": "orbital make-up of the electronic states", "method": {"name": "r²SCAN, with Löwdin's projections of the states", "program": "our DFT code", "known_error": "In our tests on 61 crystals, our DFT code and VASP agreed within 0.05 eV on a centre and 1 point on a share nine times in ten, but another choice of orbitals often changes a share by 10 to 60% of itself, and typically moves a centre by 0.1 eV, or by 0.3 for an early metal's d and 0.7 for a metal's p."}, "notes": ["Our DFT code projects the states on free atoms' orbitals, made orthogonal by Löwdin's method, and our own script averages over energy, so counts and shares are approximate.", "A shell's centre is the mean energy of the middle 80% of its filled states, over all its element's atoms, and its marks are the means around their 10% and 90% points. Its count includes its share of the bonds, so a formally empty shell has one too.", "In our tests against measurement (in arXiv:1505.05245 and arXiv:2007.11150), r²SCAN put the d states of Zn and Cd 1.6 to 3.2 eV too high.", "Energies are from the Fermi level, and states are counted down to −12 eV, or −17 for Ba 5p and Zn 3d. A shell may have gaps between its marks, so its centre is a mean and needn't be a level. Weight in a distant band can pull a mark far out, and the centre too.", "Densities of states are of both spins, and are converged to about 5%, except beside narrow peaks and in dips. Those at the Fermi level are averaged over about 0.1 eV, so beside a steep edge they take in its tail.", "The empty d shell of Ba is projected on for the shares, and not for the counts.", "The d shell of Ba is wide enough to take in part of the neighbours' states, so its weight at the Fermi level can be too high.", "These states are calculated without spin–orbit coupling, which would split Ba 5p.", "The remaining notes are on the crystal's structure and ground state.", "r²SCAN can give a metal moments that are too large, or that the real one lacks, and can choose the wrong order."], "caution": "Some of these results are doubtful; see the notes after them.", "structure": {"cell": {"a": 10.363}, "sites": [["Ba", "8c", 0.25, 0.25, 0.25], ["Mg", "24e", 0.2439, 0, 0], ["Cu", "4a", 0, 0, 0], ["Zn", "4b", 0.5, 0.5, 0.5]], "relaxed_in": "r²SCAN", "starting_structure": "a calculated one from the Alexandria database"}, "values": {"filled_shells": {"Ba 5p": {"electrons_per_atom": 6.0, "centre_eV": -14.24, "lower_mark_eV": -14.4, "upper_mark_eV": -14.1}, "Cu 3d": {"electrons_per_atom": 9.9, "centre_eV": -3.57, "lower_mark_eV": -3.7, "upper_mark_eV": -3.4}, "Zn 3d": {"electrons_per_atom": 10.0, "centre_eV": -7.65, "lower_mark_eV": -7.7, "upper_mark_eV": -7.6}}, "states_at_the_fermi_level_per_eV_per_atom": 0.32, "mean_states_per_eV_per_atom_in_ranges_from_the_fermi_level": {"−1.5 to 0 eV": 0.44, "−0.3 to 0 eV": 0.31, "0 to 0.3 eV": 0.36, "0 to 1.5 eV": 0.53}, "shares_at_the_fermi_level_percent": {"Ba 5d": 44, "Cu 3d": 1, "the rest": 54}, "states_at_the_fermi_level_per_eV_per_atom_of_its_element": {"Ba 5d": 0.71, "Cu 3d": 0.047, "Zn 3d": 0.005}}, "ground_state": {"method": "r²SCAN", "program": "our DFT code", "energy_above_hull_meV_per_atom": 92, "magnetic_order": "ferromagnetic"}, "notes_on_the_results": {"notes": ["Within 1.5 eV of the Fermi level the density of states, per eV and atom and averaged over about 0.1 eV, is highest (0.67) at +1.20 eV. Within 1.5 eV of the Fermi level it is lowest (0.31) at −0.10 eV.", "The rest of the states lies in shells that aren't named, such as most elements' outer s, or in no orbital, as between the atoms. At the Fermi level it is so large that the named shells are a poor description. Most metals' empty p shells aren't projected on, so their neighbours' counts and shares take in part of that weight."]}, "run_times": {"this_property": ["Our DFT code, r²SCAN single point with density of states, 2 runs (10 atoms, 6×6×6 k-mesh, 11×11×11 k-mesh for the density of states, spin-polarised): 22 to 27 s each on 16 vCPUs.", "Of these, the runs added for the analysis of the shells (methods run: r²SCAN) used 7.2 vCPU-minutes.", "Of these, the runs added for the analysis of the Fermi level (methods run: r²SCAN) used 5.9 vCPU-minutes.", "A calculation may also rest on runs that weren't added for it."]}}